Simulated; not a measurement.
{"molecule": "Y(NH2)(OEt)2", "what": "The cross section and rate for the ionisation of amidodiethoxoyttrium by electrons, with its polarisability, in the gas", "formula": "C4H12NO2Y", "ligands": {"NH2": "amido", "OEt": "ethoxo"}, "about": "Each species is calculated as one molecule in vacuum, in its lowest form found. Molecules are chosen to fill series, and some have never been made.", "series": ["The ions of M(NH2)(OEt)2, in the gas", "The ions of Y(OEt)2X, in the gas", "The ions of Y(NH2)X2, in the gas", "The ions of Y(NH2)₃₋ₙ(OEt)ₙ, in the gas"], "method": {"structure": "The lowest form found of the neutral, a singlet, from starts that the learned potential OrbMol-v2 proposed. It was relaxed in ωB97X-D3(BJ), in PySCF.", "cross_section": "The binary-encounter-Bethe (BEB) model of Kim and Rudd (Phys. Rev. A 50, 3954), a formula with no fitted constant, on the binding and kinetic energies of Hartree–Fock orbitals from PySCF 2.15.1. Those are in def2-TZVP. The level with the largest share (100%) of the orbital that ωB97X-D3(BJ)'s ion lacks is moved to ωB97M-V's vertical ionisation energy, as is any that lies above that, and the others keep Hartree–Fock's energies, which are often too deep. The rates depend strongly on those levels, so they're rougher than the peak. It's the total over all the ions that a collision gives, but leaves out excitation followed by autoionisation. Orbitals of like energies are listed together. Atoms beyond Ne have that basis uncontracted, and SBKJC core potentials, after Huo and Kim (Chem. Phys. Lett. 319, 576). Ionisation from those cores is left out.", "on_G₀W₀'s_levels": "The same sum, on ωB97X-D3(BJ)'s orbitals in that basis, with their binding energies from PySCF's G₀W₀ (density-fitted, by analytic continuation), and with no level moved. Each estimates a band of the photoelectron spectrum, without spin–orbit coupling, though beyond about 20 eV a real band often breaks up into satellites. Levels that DFT puts deeper than 40 eV only keep DFT's energies, and are marked so. A level's make-up is Löwdin's, in the free atoms' orbitals.", "dipole_and_polarisability": "ωB97M-V without its VV10 term, in PySCF, with all electrons in x2c-TZVPPall and diffuse functions. The polarisability is the electronic part alone, from the dipole in small static fields."}, "checks_against_measurements": ["On 1 measured peak cross section of a transition metal's compound, BEB on Hartree–Fock's levels is off by 0.30 Å² (2.0%), but that is too few to judge. BEB on G₀W₀'s levels is off by 9.7%.", "The rates, and the cross sections away from the peak, aren't checked.", "On 23 measured first photoelectron bands of transition metals' compounds (mostly closed shells), G₀W₀ is off by a mean of 0.25 eV (2.6%) and at most 0.7 eV, which passes the limit of 5% that was set beforehand. Their deeper levels aren't checked.", "On 16 measured polarisabilities (of hydrides, halides, three metallocenes and OsO4), ωB97M-V is off by a mean of 0.31 Å³ (3.6%), which passes the limit of 6% that was set beforehand, as do its trends. It had no case like this one, so this counts as unchecked."], "vertical_ionisation_energy_eV": {"ωB97M-V": 8.73, "PBE0-D3(BJ)": 8.38, "r²SCAN-D4": 8.02, "B2GP-PLYP-D3(BJ)": 8.65, "CCSD(T)": 8.73}, "Hartree–Fock_orbitals_[binding_eV,kinetic_eV,electrons]": [[9.7, 36.6, 2, "moved to the ionisation energy"], [11.0, 50.1, 6], [11.3, 50.3, 2], [13.0, 41.2, 2], [13.9, 33.6, 8], [15.1, 43.6, 4], [16.0, 34.6, 2], [16.5, 39.5, 4], [16.9, 28.7, 4], [21.9, 39.8, 4], [26.7, 40.3, 4], [28.5, 49.4, 2], [32.9, 54.6, 2], [33.9, 54.6, 2], [34.9, 36.5, 2], [36.0, 50.2, 2], [36.9, 49.9, 2], [60.0, 24.3, 2], [305.7, 436.0, 8], [421.4, 601.9, 2], [557.8, 794.4, 4]], "BEB_cross_section_Å²": {"10 eV": 0.216, "12 eV": 0.837, "15 eV": 2.61, "20 eV": 6.89, "30 eV": 13.3, "50 eV": 19.0, "70 eV": 20.5, "100 eV": 20.4, "200 eV": 16.6, "500 eV": 9.91, "1000 eV": 6.05}, "its_peak": {"eV": 80, "Å²": 20.7}, "BEB_rate_coefficient_for_Maxwellian_electrons_m³_per_s": {"kT = 2 eV": {"value": 4.9e-16, "with_the_methods'_highest_and_lowest_ionisation_energies": [4.9e-16, 6.4e-16]}, "kT = 3 eV": {"value": 3.8e-15, "with_the_methods'_highest_and_lowest_ionisation_energies": [3.8e-15, 4.5e-15]}, "kT = 5 eV": {"value": 2.5e-14, "with_the_methods'_highest_and_lowest_ionisation_energies": [2.5e-14, 2.7e-14]}, "kT = 10 eV": {"value": 1.3e-13, "with_the_methods'_highest_and_lowest_ionisation_energies": [1.3e-13, 1.4e-13]}}, "on_G₀W₀'s_levels": {"G₀W₀_levels_[binding_eV,kinetic_eV,electrons,make-up]": [[8.8, 37.9, 2, "87% N 2p"], [9.8, 53.0, 6, "66% O 2p"], [10.0, 52.5, 2, "62% O 2p"], [11.7, 42.4, 2, "65% N 2p"], [13.0, 34.3, 6, "45% C 2p, 35% H 1s"], [13.2, 32.9, 2, "49% C 2p, 36% H 1s"], [13.8, 43.3, 4, "54% C 2p, 31% O 2p"], [15.0, 35.7, 2, "48% N 2p, 30% H 1s"], [15.2, 39.8, 4, "36% C 2p, 28% O 2p"], [15.7, 27.8, 4, "58% C 2p, 25% H 1s"], [19.7, 41.1, 4, "31% H 1s, 30% C 2s"], [23.4, 41.8, 4, "48% C 2s, 27% H 1s"], [24.7, 50.2, 2, "58% N 2s, 30% H 1s"], [28.9, 64.7, 4, "48% O 2s"], [32.0, 37.3, 4, "92% Y 4p"], [32.5, 40.9, 2, "75% Y 4p"], [53.0, 24.4, 2, "97% Y 4s", "DFT's"], [279.7, 435.6, 8, "99% C 1s", "DFT's"], [390.3, 601.4, 2, "100% N 1s", "DFT's"], [521.6, 793.8, 4, "100% O 1s", "DFT's"]], "BEB_cross_section_Å²": {"10 eV": 0.253, "12 eV": 1.41, "15 eV": 3.86, "20 eV": 8.96, "30 eV": 16.1, "50 eV": 22.2, "70 eV": 23.7, "100 eV": 23.2, "200 eV": 18.7, "500 eV": 11.1, "1000 eV": 6.72}, "its_peak": {"eV": 76, "Å²": 23.7}, "BEB_rate_coefficient_for_Maxwellian_electrons_m³_per_s": {"kT = 2 eV": 7.3e-16, "kT = 3 eV": 5.4e-15, "kT = 5 eV": 3.3e-14, "kT = 10 eV": 1.7e-13}, "agreement": "Its first level, at 8.82 eV, is 1% above ωB97M-V's vertical ionisation energy. Its peak is 15% above that on Hartree–Fock's levels, and its rate at kT = 3 eV is 42% above theirs."}, "in_ωB97M-V": {"dipole_moment_D": 0.39, "mean_polarisability_Å³": 16.4}, "atoms_in_ωB97X-D3(BJ)_Å": "Y 0.000 0.000 0.000; N -1.484 -1.361 0.786; H -1.922 -2.133 0.297; H -1.888 -1.352 1.716; C 0.897 3.889 1.255; C 1.140 2.566 1.970; O 0.656 1.481 1.234; H 1.282 4.737 1.845; H -0.182 4.047 1.091; H 1.399 3.895 0.273; H 0.654 2.591 2.966; H 2.225 2.442 2.154; C 0.126 0.523 -4.171; C 0.996 -0.340 -3.266; O 0.587 -0.266 -1.932; H -0.927 0.199 -4.116; H 0.453 0.454 -5.222; H 0.178 1.580 -3.863; H 2.052 -0.018 -3.357; H 0.957 -1.392 -3.613", "run_times": ["ωB97X-D3(BJ) relaxations of a neutral species, with its vibrations, and its single points in four functionals and with spin–orbit coupling, and its ions at that structure, its Hartree–Fock orbitals and its dipole in small fields, in PySCF (20 atoms): 1,621 s on 8 vCPUs (AMD EPYC).", "ωB97X-D3(BJ) single points of a neutral and its cation, with the neutral's Hartree–Fock orbitals and G0W0 levels, in PySCF (20 atoms): 137 s on 8 vCPUs (Intel Xeon)."]}